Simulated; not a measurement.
{"formula": "AsPS3", "space_group": "Ima2", "property": "lattice thermal conductivity", "of": {"temperature_K": 300}, "method": {"name": "harmonic phonons by finite displacements in r²SCAN+rVV10", "program": "Our DFT code for the forces and phonopy 4.13 for the interpolation, with our own scripts for the force constants and sums", "known_error": "In our tests of r²SCAN, 11 of 136 crystals with a measured structure had an imaginary mode, and in 7 crystals whose lowest mode was at 20i to 73i cm⁻¹, VASP's lay within 9 cm⁻¹ of it."}, "notes": ["Wavevectors q are in the reciprocal axes of the conventional cell.", "The remaining notes are on the crystal's structure and ground state.", "The gap in r²SCAN+rVV10 is typically 20 to 30% too narrow, by our tests."], "caution": "Some of these results are doubtful; see the notes after them.", "values": {"conductivity_W_per_m_K": null}, "structure": {"cell": {"a": 6.319, "b": 7.033, "c": 12.229}, "sites": [["As", "4b", 0.25, 0.1797, 0], ["P", "4b", 0.25, 0.6672, 0.4755], ["S", "4b", 0.25, 0.7817, 0.6202], ["S", "8c", -0.0005, 0.7413, 0.3709]], "relaxed_in": "r²SCAN+rVV10", "starting_structure": "a calculated one from the Alexandria database"}, "ground_state": {"method": "r²SCAN+rVV10", "program": "our DFT code", "energy_above_hull_meV_per_atom": 103, "magnetic_order": "none"}, "notes_on_the_results": {"notes": ["No conductivity was calculated, since the Boltzmann equation needs every phonon to be real.", "There are imaginary modes at 2 of the 5 wavevectors that were calculated. The lowest calculated mode is 37i cm⁻¹ at the zone-boundary point q = (0, 0, 1). It has 75% of its kinetic energy on S and 19% on As. S moves furthest. So the crystal would distort at 0 K, unless zero-point motion prevents it. Heat can make such a structure stable, which harmonic phonons can't show."]}, "run_times": {"this_property": ["Our DFT code, r²SCAN+rVV10 single point (10 atoms, 128 k-points): 31 s on 4 vCPUs (Intel Xeon).", "Our DFT code, r²SCAN+rVV10 single point, 75 runs: from 8 s (10 atoms, 128 k-points) to 63 s (20 atoms, 64 k-points) on 16 vCPUs, summing to 22 min.", "Our DFT code, r²SCAN DFPT permittivity and Born charges with their ground state (10 atoms, 72 k-points, further k-points of its own for the field's response): 27 s on 16 vCPUs (Intel Xeon).", "phonopy, phonon spectrum and thermal properties from given force constants (10 atoms): 2 s on 4 vCPUs (AMD EPYC).", "phonopy, phonon density of states from given force constants (10 atoms): 2 s on 4 vCPUs (AMD EPYC).", "Together these used 6.0 vCPU-hours."]}}